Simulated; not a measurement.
{"formula": "C10H18N2O6", "space_group": "P2_1", "property": "relaxed structure and formation energy", "method": {"name": "r²SCAN+rVV10", "program": "dft", "known_error": "On molecular and organic crystals with hydrogen in our tests, none with a Hubbard U, it put 14 formation energies 0.1 eV per atom below their measured enthalpies, and made volumes 5% too small, on average. Its competing phases and elements may have used any of our builds. Put on one zero, their energies agreed within 0.13 meV per atom in nine of ten, but about one magnetic run in fifty ended in another state."}, "notes": ["The hull is built from a list of measured and predicted phases of these elements, in the same method. Most of those were relaxed by a learned potential and then loosely by DFT, which in a few left the potential's cell as it was.", "The formation energy leaves out zero-point energy, which matters with so much hydrogen, and in our tests those of compounds rich in N–H bonds lay 0.06 to 0.19 eV per atom below their measured enthalpies.", "The cohesive energy is relative to free atoms, and not to free molecules.", "An organic compound can lie far above the hull and still keep, since its bonds change only over high barriers.", "The groups are judged by their atoms' distances, and leave out bonds to metals.", "A label such as C1 counts that element's sites, in the structure's order.", "The formation energy is relative to graphite, H₂ molecules, O₂ molecules and N₂ molecules.", "In a crystal of molecules, the gap in r²SCAN+rVV10 was typically 35 to 45% narrower than by G₀W₀ in our tests."], "values": {"formation_energy_eV_per_atom": -0.495, "energy_above_hull_meV_per_atom": 123, "cohesive_energy_eV_per_atom": 4.55, "band_gap_eV": 3.05, "gap_is_direct": false, "least_direct_gap_eV": 3.08, "density_g_per_cm3": 1.49, "volume_Å3_per_atom": 8.11, "magnetic_order": "none", "covalent_groups_of_non_metals_per_formula_unit": {"C4H3O4": 1, "C6H15N2O2": 1}, "dimensions_of_bonding": 0, "is_polar": true, "nearest_neighbours_Å": {"H–N": 1.03, "H–O": 1.07, "C–H": 1.08, "C–O": 1.23}, "neighbours": {"C1 and C2": "1 H at 1.08 to 1.09 Å and 2 C at 1.34 to 1.49 Å (C–C–C 129 to 132°)", "C3, C4 and C6": "2 O at 1.23 to 1.31 Å (121 to 127° apart) and 1 C at 1.49 to 1.53 Å", "C5": "1 H at 1.09 Å, 1 N at 1.49 Å and 2 C at 1.52 and 1.53 Å", "C7, C8 and C10": "2 H at 1.09 to 1.10 Å (107° apart) and 2 C at 1.51 to 1.52 Å (C–C–C 110 to 115°)", "C9": "2 H at 1.09 Å (108° apart), 1 N at 1.48 Å and 1 C at 1.51 Å (N–C–C 111°)", "H1 and H16": "1 N at 1.04 Å, facing 1 O at 1.73 to 1.75 Å (N–H···O 159 to 170°)", "H2, H4, H6, H7, H9, H10, H12, H13, H15, H17 and H18": "1 C at 1.08 to 1.10 Å", "H3, H5, H11 and H14": "1 N at 1.03 to 1.04 Å, facing 1 O at 1.79 to 1.86 Å (N–H···O 152 to 169°)", "H8": "2 O at 1.07 and 1.36 Å (175° apart)", "O1, O2, O5 and O6": "1 C at 1.23 to 1.26 Å", "O3": "1 C at 1.27 Å and 1 H at 1.36 Å", "O4": "1 H at 1.07 Å and 1 C at 1.31 Å", "N1 and N2": "3 H at 1.03 to 1.04 Å and 1 C at 1.48 to 1.49 Å"}, "lowest_mixture_of_other_formulas": [{"formula": "NH3·H2O", "space_group": "Pbca", "share_of_atoms": 0.389, "formation_energy_eV_per_atom": -0.675}, {"formula": "H2O", "space_group": "R-3", "share_of_atoms": 0.333, "formation_energy_eV_per_atom": -1.067, "structure_is_from": "the Materials Project"}, {"formula": "C", "share_of_atoms": 0.278}], "energy_above_that_mixture_meV_per_atom": 123}, "structure": {"cell": {"a": 9.571, "b": 6.788, "c": 9.962, "beta": 115.53}, "sites": [["C", "2a", 0.0094, 0, 0.0215], ["C", "2a", 0.0099, 0.976, 0.1555], ["C", "2a", 0.1235, 0.9446, 0.9636], ["C", "2a", 0.1264, 0.8751, 0.2906], ["C", "2a", 0.2446, 0.3586, 0.5599], ["C", "2a", 0.305, 0.4214, 0.723], ["C", "2a", 0.3376, 0.3278, 0.3538], ["C", "2a", 0.3684, 0.4065, 0.507], ["C", "2a", 0.4275, 0.3397, 0.1506], ["C", "2a", 0.4604, 0.4019, 0.3072], ["H", "2a", 0.0237, 0.452, 0.52], ["H", "2a", 0.0885, 0.5335, 0.8295], ["H", "2a", 0.0457, 0.4347, 0.3615], ["H", "2a", 0.0898, 0.5737, 0.0634], ["H", "2a", 0.1248, 0.6209, 0.4757], ["H", "2a", 0.2162, 0.2016, 0.5479], ["H", "2a", 0.2232, 0.3753, 0.2713], ["H", "2a", 0.2542, 0.8288, 0.157], ["H", "2a", 0.337, 0.1664, 0.3549], ["H", "2a", 0.3199, 0.4049, 0.0693], ["H", "2a", 0.3527, 0.8116, 0.8389], ["H", "2a", 0.3795, 0.5669, 0.5065], ["H", "2a", 0.4177, 0.1797, 0.1376], ["H", "2a", 0.4154, 0.048, 0.8568], ["H", "2a", 0.4249, 0.849, 0.6148], ["H", "2a", 0.487, 0.8886, 1.0042], ["H", "2a", 0.4788, 0.349, 0.589], ["H", "2a", 0.4644, 0.5627, 0.3129], ["O", "2a", 0.0948, 0.9846, 0.8337], ["O", "2a", 0.1016, 0.8743, 0.4048], ["O", "2a", 0.2436, 0.7923, 0.287], ["O", "2a", 0.2525, 0.8573, 0.0506], ["O", "2a", 0.2614, 0.5852, 0.7481], ["O", "2a", 0.3999, 0.3058, 0.8171], ["N", "2a", 0.1002, 0.4717, 0.4724], ["N", "2a", 0.4469, 0.9036, 0.8893]], "relaxed_in": "r²SCAN+rVV10", "before_relaxation": {"source": "a measured one from the Crystallography Open Database", "space_group": "P2_1", "cell": {"a": 9.739, "b": 7.136, "c": 9.854, "beta": 115.89}, "sites": [["C", "2a", 0.0115, 0, 0.028], ["C", "2a", 0.0124, 0.9742, 0.1628], ["C", "2a", 0.1227, 0.9384, 0.9695], ["C", "2a", 0.1247, 0.8763, 0.2992], ["C", "2a", 0.2471, 0.356, 0.5583], ["C", "2a", 0.3118, 0.3996, 0.7268], ["C", "2a", 0.3356, 0.3359, 0.3476], ["C", "2a", 0.3699, 0.4009, 0.5067], ["C", "2a", 0.4276, 0.3451, 0.1456], ["C", "2a", 0.4607, 0.3982, 0.3054], ["H", "2a", 0.0389, 0.4481, 0.5082], ["H", "2a", 0.0704, 0.5258, 0.8272], ["H", "2a", 0.0723, 0.4551, 0.3781], ["H", "2a", 0.0718, 0.5671, 0.0406], ["H", "2a", 0.1354, 0.5961, 0.4958], ["H", "2a", 0.2189, 0.2234, 0.5404], ["H", "2a", 0.2387, 0.3878, 0.2764], ["H", "2a", 0.264, 0.8461, 0.187], ["H", "2a", 0.3274, 0.2003, 0.3423], ["H", "2a", 0.3384, 0.4131, 0.0759], ["H", "2a", 0.3597, 0.8238, 0.8254], ["H", "2a", 0.3856, 0.5355, 0.5121], ["H", "2a", 0.4048, 0.2122, 0.1311], ["H", "2a", 0.4213, 0.0099, 0.8765], ["H", "2a", 0.4436, 0.8414, 0.6257], ["H", "2a", 0.4643, 0.8549, 0.9828], ["H", "2a", 0.4648, 0.3436, 0.5768], ["H", "2a", 0.4723, 0.5331, 0.3165], ["O", "2a", 0.0894, 0.968, 0.8358], ["O", "2a", 0.099, 0.87, 0.4121], ["O", "2a", 0.2425, 0.8028, 0.2976], ["O", "2a", 0.2501, 0.8651, 0.0588], ["O", "2a", 0.2829, 0.5555, 0.7635], ["O", "2a", 0.3937, 0.275, 0.8134], ["N", "2a", 0.1095, 0.476, 0.4769], ["N", "2a", 0.4413, 0.8877, 0.8881]]}}, "measured": ["Measured at an unlisted temperature: a = 9.739 Å, b = 7.136 Å, c = 9.854 Å and β = 115.89° (Acta Crystallographica B, 2000; COD 2102098). The relaxed volume is 5.2% smaller. In the measured cell, the relaxed fractional coordinates put every atom but H within 0.27 Å of its measured place, and every H within 0.32 Å. A measured place of H is often rough, above all where it was found with X-rays, which hardly see H and put it too near the atom that it is bonded to."], "notes_on_the_results": {"notes": ["DFT reaches this structure both by itself and after a learned potential has taken the relaxation's first steps. No distortion of lower symmetry was looked for, except any that an order of spins or orbitals brings, so the crystal may be unstable against one.", "Its volume ends 5% smaller than in the measured structure from which it began. The calculation leaves out thermal and zero-point expansion.", "The strongest bonds, judged by their lengths, form separate C₆H₁₅O₂N₂ and C₄H₃O₄ groups, and the shortest contact between those is H–O at 1.73 Å. That joins two of one kind of part, and not parts of different kinds. Between atoms other than H it is O–N at 2.73 Å.", "Another structure of this formula, a measured one (COD 2225432) in space group P2_1/c, made of separate C₅H₉O₃N molecules, lies 140 meV per atom above the crystal.", "No moments survive from a start with parallel spins.", "The band gap is indirect, from the zone-boundary point k = (0, 0.5, 0.5) to the zone-boundary point k = (0.5, 0, −0.5). The least direct gap lies at the zone-boundary point k = (0.5, 0, −0.5). Here k is in the reciprocal axes of the conventional cell."]}, "run_times": {"relaxation_and_ground_state": ["The learned potential PET-MAD, first guess at the structure, which DFT may not use (72 atoms): 40 s on 4 vCPUs (Intel Xeon).", "r²SCAN+rVV10 single point, 2 runs (72 atoms, 24 k-points, spin-polarised): 29 to 54 s each on 16 vCPUs (Intel Xeon).", "r²SCAN+rVV10 relaxation, 4 runs (72 atoms): from 22 s (12 k-points, 5 steps) to 81 s (24 k-points, 13 steps) on 16 vCPUs (Intel Xeon), summing to 3.2 min.", "r²SCAN+rVV10 single point with band energies, 2 runs (72 atoms, 24 k-points): 39 s (bands at 28 k-points) and 42 s (bands at 70 k-points) on 16 vCPUs.", "Together these used 98 vCPU-minutes."]}}